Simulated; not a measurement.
{"formula": "Bi2Te2S", "space_group": "R-3m", "property": "point defect", "of": {"defect": "F on S's site"}, "method": {"name": "DD-RSH-CAM supercell at one k-point, with the atoms held where r²SCAN+rVV10 left them after a search in PBEsol, and corrected for its size", "program": "VASP 6.6.1, with our DFT code for the band gap and the permittivities, and pydefect 0.10.1 for the correction", "known_error": "Seventeen donors' levels were 0.19 eV from measured ones on average, but the six deeper than 0.1 eV were 0.4 off and the worst 1.7."}, "notes": ["Charges from +1 to −1 were calculated, in a supercell of 50 atoms whose images lie 11.3 Å apart. There, at one mean-value k-point, away from Γ, VASP relaxed nine defect structures with PBEsol, and then, with r²SCAN+rVV10, the best at each charge that the defect held. A relaxation stops, often at its first step in the second functional, once it is predicted to gain under 4 meV more in the first or 8 meV in the second, and that gain is counted. One that runs out of steps may have up to 50 meV left. The size correction (after Kumagai and Oba) uses a static permittivity of 16 to 84 by axis.", "A DX centre isn't ruled out, since the search has missed that deep state of charge −1 in other such donors. Only the nearest neighbours are listed, so longer bonds may be left out.", "A shallow level's depth isn't the hybrid's own, since the model takes its mass and permittivity from the study in r²SCAN.", "The remaining notes are on the crystal's structure and ground state.", "The ground state's two gaps alone don't show whether spin–orbit coupling has inverted the bands.", "Without spin–orbit coupling, the gap in r²SCAN+rVV10 of a compound of Pb, Bi or Po can be far wider than the real one, as it is in PbTe and Bi₂Te₃.", "With spin–orbit coupling a gap in r²SCAN+rVV10 is usually too narrow, unless the bands are inverted, so it needn't be nearer the real one than the gap without."], "caution": "Some of these results are doubtful; see the notes after them.", "structure": {"cell": {"a": 4.256, "c": 30.538}, "sites": [["Bi", "6c", 0, 0, 0.3901], ["Te", "6c", 0, 0, 0.2185], ["S", "3a", 0, 0, 0]], "relaxed_in": "r²SCAN+rVV10", "starting_structure": "a measured one from the Crystallography Open Database"}, "values": {"host_band_gap_eV": 0.65, "stable_charges": [1, 0], "further_charges_may_be_stable": true, "transition_levels": [{"charges": "+1/0", "above_valence_band_eV": 0.65, "below_conduction_band_eV": 0.0, "kind": "shallow donor"}]}, "ground_state": {"method": "r²SCAN+rVV10", "program": "our DFT code", "energy_above_hull_meV_per_atom": 0, "magnetic_order": "none"}, "notes_on_the_results": {"notes": ["VASP then ran DD-RSH-CAM on two of the defect's structures and on the perfect cell, with the atoms held. Those are the states that were stable in r²SCAN or might become so, and the hybrid hasn't tested any other charge. The valence-band top is the perfect cell's highest level, moved by r²SCAN's step from its k-point to the true top, and the gap of 0.7 eV is DD-RSH-CAM's by our DFT code. These values leave out spin–orbit coupling, which narrows the ground state's gap by 0.41 eV. DD-RSH-CAM's share of exact exchange falls from 100% at short range to 6% at long range, which is the inverse of the crystal's electronic permittivity, and is half way between at 0.4 Å.", "As the Fermi level rises through the gap, the defect's charge goes from +1 to 0. (+1/0) is shallow: no deeper state of its electron was found, and a hydrogen-like model with a calculated band mass of 0.14 free-electron masses binds it by under 0.01 eV. No negative state was found to be stable in the gap.", "Counting from the valence-band top, the study from r²SCAN+rVV10's energies, in HSE06's gap of 0.8 eV, has (+1/0) shallow, under 0.01 eV from the conduction-band bottom by a hydrogen-like model.", "At a charge of +1, it has 6 Bi at 2.85 to 3.07 Å, where S had 6 Bi at 3.01 Å.", "In DD-RSH-CAM some of the charge is in a band at a charge of 0, so that state is left out.", "These further numbers aren't settled. A state at a charge of 0 isn't counted, since some of the charge is in a band. If it is counted, then by DD-RSH-CAM's own states, at +1 and 0, (+1/0) lies 0.36 eV inside the conduction band. The energy of so spread an electron depends on the cell. At its one k-point, the perfect crystal's lowest empty level lies 0.55 eV above the conduction-band bottom, and the electron gains up to 0.09 eV by exchange with itself.", "The remaining notes are on the crystal's structure and ground state.", "Learned potentials relaxed some other structures of this formula and put them higher, and DFT didn't calculate them, so one may still be lower."]}, "run_times": {"this_property": ["Our DFT code, r²SCAN DFPT permittivity and Born charges with their ground state (5 atoms, 338 k-points, further k-points of its own for the field's response): 23 s on 16 vCPUs (AMD EPYC).", "Our DFT code, RPA@r²SCAN dielectric matrix at one q-point with its ground state (5 atoms, 4 k-points, 666 empty bands, 150 eV screening cutoff): 8 s on 16 vCPUs (AMD EPYC).", "Our DFT code, DD-RSH-CAM single point (5 atoms, 100 k-points): 17 s on 16 vCPUs (AMD EPYC).", "Our DFT code, DD-RSH-CAM's screened stand-in single point with band energies (5 atoms, 100 k-points, bands at 3 k-points): 55 s on 16 vCPUs (AMD EPYC).", "Our DFT code, r²SCAN single point, 2 runs (5 atoms): 3 s (64 k-points) and 5 s (338 k-points) on 4 vCPUs (AMD EPYC).", "Our DFT code, r²SCAN single point with band energies, 3 runs (5 atoms): from 3 s (169 k-points, bands at 3 k-points) to 6 s (169 k-points, bands at 88 k-points) on 4 vCPUs, summing to 14 s.", "Our DFT code, HSE06 single point with band energies (5 atoms, 100 k-points, bands at 3 k-points): 28 s on 16 vCPUs (AMD EPYC).", "Our DFT code, r²SCAN DFPT Γ-point phonons, permittivity and Born charges with their ground state (5 atoms, 338 k-points, further k-points of its own for the field's response): 2.3 min on 4 vCPUs (Intel Xeon 6975P-C).", "pydefect, finite-size charge corrections, 9 runs: 2 to 3 s each on 4 vCPUs, summing to 20 s.", "Its runs, timed or not, include those on the perfect crystal, and the semilocal search for the defect's structures."]}}